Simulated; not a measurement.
{"formula": "CaCuGe", "space_group": "Pnma", "property": "electric field gradients and quadrupole couplings", "method": {"name": "r²SCAN", "program": "dft", "known_error": "In our tests on 74 crystals, 83 quadrupole couplings of various elements lay typically 10% from the measured ones, and within 25% four times in five, though small ones can be far off."}, "notes": ["The gradients are for atoms at rest. Vzz is the tensor's principal value of largest size. A coupling is the size of eQVzz/h, for the isotope's tabulated quadrupole moment Q (Stone, IAEA, INDC(NDS)-0833, 2021). A site's number counts its element's sites in the structure's order."], "structure": {"cell": {"a": 21.262, "b": 4.333, "c": 7.425}, "sites": [["Ca", "4c", 0.0017, 0.25, 0.2146], ["Ca", "4c", 0.1662, 0.25, 0.2933], ["Ca", "4c", 0.3331, 0.25, 0.2065], ["Cu", "4c", 0.0973, 0.25, 0.9153], ["Cu", "4c", 0.2354, 0.25, 0.9135], ["Cu", "4c", 0.4368, 0.25, 0.9199], ["Ge", "4c", 0.0689, 0.25, 0.5919], ["Ge", "4c", 0.2698, 0.25, 0.5825], ["Ge", "4c", 0.3981, 0.25, 0.5852]], "relaxed_in": "r²SCAN", "starting_structure": "a calculated one from the Materials Project"}, "values": {"sites": {"Ca1": {"Vzz_1e21_V_per_m2": 1.03, "asymmetry": 0.46, "isotope": "43Ca", "quadrupole_coupling_size_MHz": 1.02, "highest_NQR_line_MHz": 0.213}, "Ca2": {"Vzz_1e21_V_per_m2": -0.71, "asymmetry": 0.35, "isotope": "43Ca", "quadrupole_coupling_size_MHz": 0.705, "highest_NQR_line_MHz": 0.149}, "Ca3": {"Vzz_1e21_V_per_m2": 1.21, "asymmetry": 0.31, "isotope": "43Ca", "quadrupole_coupling_size_MHz": 1.19, "highest_NQR_line_MHz": 0.252}, "Cu1": {"Vzz_1e21_V_per_m2": 7.36, "asymmetry": 0.05, "Vzz_axis": "at 85° to its shortest bond (to Ge)", "isotope": "63Cu", "quadrupole_coupling_size_MHz": 39.1, "highest_NQR_line_MHz": 19.6}, "Cu2": {"Vzz_1e21_V_per_m2": 8.29, "asymmetry": 0.17, "Vzz_axis": "at 85° to its shortest bond (to Ge)", "isotope": "63Cu", "quadrupole_coupling_size_MHz": 44.1, "highest_NQR_line_MHz": 22.2}, "Cu3": {"Vzz_1e21_V_per_m2": 2.97, "asymmetry": 0.66, "Vzz_axis": "towards a neighbouring Ge", "isotope": "63Cu", "quadrupole_coupling_size_MHz": 15.8, "highest_NQR_line_MHz": 8.45}, "Ge1": {"Vzz_1e21_V_per_m2": 5.21, "asymmetry": 0.33, "isotope": "73Ge", "quadrupole_coupling_size_MHz": 24.7, "highest_NQR_line_MHz": 4.08}, "Ge2": {"Vzz_1e21_V_per_m2": 11.4, "asymmetry": 0.04, "isotope": "73Ge", "quadrupole_coupling_size_MHz": 53.9, "highest_NQR_line_MHz": 8.98}, "Ge3": {"Vzz_1e21_V_per_m2": 11.2, "asymmetry": 0.17, "isotope": "73Ge", "quadrupole_coupling_size_MHz": 53.3, "highest_NQR_line_MHz": 8.86}}}, "ground_state": {"method": "r²SCAN", "program": "dft", "energy_above_hull_meV_per_atom": 0, "magnetic_order": "none"}, "notes_on_the_results": {"notes": ["By Löwdin's projections, Cu1's d orbitals hold 9.73 electrons, and dxy + dx²−y² − (dxz + dyz)/2 − dz² is −0.04, with z along the axis of Vzz; Cu2's d orbitals hold 9.74 electrons, and dxy + dx²−y² − (dxz + dyz)/2 − dz² is −0.03, with z along the axis of Vzz; Cu3's d orbitals hold 9.72 electrons, and dxy + dx²−y² − (dxz + dyz)/2 − dz² is −0.02, with z along the axis of Vzz. These counts move charge from anions to cations, so they compare only between sites with like neighbours, and to about 0.03 electron. A positive imbalance makes Vzz more positive, but uneven p orbitals, which aren't counted, often outweigh it.", "At Ca1, Ca2, Ca3, Ge1, Ge2 and Ge3, a coarser mesh of k-points may change the gradient by up to a quarter, or by 0.04 × 10²¹ V/m² where it is small."]}, "run_times": {"this_property": ["r²SCAN single point with electric field gradients, 2 runs (36 atoms): 58 s (80 k-points) and 73 s (160 k-points) on 16 vCPUs (AMD EPYC).", "r²SCAN single point (36 atoms, 144 k-points): 1.7 min on 16 vCPUs (AMD EPYC).", "Together these used 62 vCPU-minutes."]}}